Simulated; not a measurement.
{"formula": "VMnFeSi", "space_group": "F-43m", "property": "optical response and colour of a metal", "method": {"name": "r²SCAN", "program": "dft", "known_error": "In our tests on 21 metals, its reflectance near 633 nm missed the measured one by 4 percentage points in the median, but by 19 to 28 in copper, TiN and AuAl₂, and in an earlier test by 38 in VN."}, "notes": ["The spectrum is that of independent particles, without local fields or spin–orbit coupling. The free electrons' damping isn't calculated, but taken as 0.1 eV. The transitions between bands are smeared by 0.1 eV, and their lifetimes, which would smooth peaks and dips, are left out.", "A reflectance is a flat surface's at normal incidence, and the colour is that of its mirror reflection in daylight. They and ε are means over polarisations. The film is free-standing and has that mean ε, and the sunlight is AM1.5G. The sphere is far smaller than the wavelength, and a value for a range is a mean over photon energy. The dip is the lowest clear local minimum from 390 to 750 nm, and its place is only rough."], "caution": "Some of these results are doubtful; see the notes after them.", "structure": {"cell": {"a": 5.581}, "sites": [["V", "4a", 0, 0, 0], ["Mn", "4c", 0.25, 0.25, 0.25], ["Fe", "4d", 0.75, 0.75, 0.75], ["Si", "4b", 0.5, 0.5, 0.5]], "relaxed_in": "r²SCAN", "starting_structure": "a calculated one from the Open Quantum Materials Database"}, "values": {"unscreened_plasma_energy_of_free_electrons_eV": null, "lowest_plasmon_eV": null, "interband_onset_eV": 0.86, "reflectance_percent": {"450 nm": 65, "550 nm": 65, "633 nm": 62, "650 nm": 62}, "permittivity_at_633_nm": {"ε1": 39, "ε2": 45}, "dip_in_reflectance": {"wavelength_nm": 480, "reflectance_percent": 61}, "interband_ε2": {"0.5 eV": 0.23, "0.75 eV": 0.64, "1 eV": 2.5, "1.25 eV": 9.1, "1.5 eV": 18, "2 eV": 46, "3 eV": 40, "5 eV": 9.9}, "colour_CIELAB": {"L*": 84, "a*": 0, "b*": -1, "C*": 1}, "sunlight_absorbed_by_an_opaque_piece_percent": 40, "daylight_through_a_10_nm_film_percent": 7, "absorption_of_a_small_sphere_in_water_um2_per_um3": {"400 to 700 nm": 4.8, "700 to 1350 nm": 0.7}, "mean_interband_ε2_from_800_to_2500_nm": 5.9}, "ground_state": {"method": "r²SCAN", "program": "dft", "energy_above_hull_meV_per_atom": 0, "magnetic_order": "none"}, "notes_on_the_results": {"notes": ["In this method it is a semimetal, whose few free carriers depend on how the Fermi level is smeared. Their plasma energy comes out about 0.9 eV, which is too rough to count as a value, and the plasmon gets none either.", "Up to 8 eV, the mean ε₂ of the transitions between bands has local peaks of 54 at 2.2 eV, 52 at 2.8 eV, 11 at 5.2 eV and 7.8 at 7.1 eV. It first reaches 1 at 0.86 eV.", "Between 0.5 and 5 eV, a small sphere of it in water absorbs with its most prominent peak at 4.80 eV, where its cross-section for each volume is 63 μm² per μm³ and ε is −3.2 + 8.2i. The sphere's plasmon needs ε₁ near −3.5 and a small ε₂.", "The remaining notes are on the crystal's structure and ground state.", "The ground state's bands, in r²SCAN, touch or overlap only slightly, and that functional can close a real gap."]}, "run_times": {"this_property": ["r²SCAN single point with independent-particle optics (4 atoms, 11×11×11 k-mesh, 31 empty bands, k·p interpolation between the k-points): 2.2 min on 4 vCPUs (AMD EPYC)."]}}